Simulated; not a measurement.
{"formula": "ZnCr2F12", "space_group": "P-1", "property": "refractive index and optical absorption", "method": {"name": "r²SCAN+U+rVV10 by independent particles, moved to HSE06's gap, without excitons, local fields, phonons or spin–orbit coupling", "program": "dft", "known_error": "We have no test on magnets, and in our tests on 54 other crystals with direct gaps over 1.2 eV, it missed the refractive index measured below the gap by 3% on average."}, "notes": ["The onsets share the error of HSE06's gap. In our tests on 44 magnetic insulators of 3d metals, HSE06 missed the measured gap, mostly an edge of absorption, by 0.7 eV on average, and was usually too wide.", "The remaining notes are on the crystal's structure and ground state.", "In our tests on five chlorides and bromides, the gap in r²SCAN with a U was up to 1.5 eV too narrow. We have tested no fluoride, whose gap may be several eV too narrow.", "r²SCAN+U+rVV10 can choose the wrong magnetic order, or give one to a crystal that really has none."], "caution": "Some of these results are doubtful; see the notes after them.", "values": {"refractive_index_at_long_wavelengths": 1.82, "electronic_permittivity": 3.31, "refractive_index_at_589_nm": 1.89, "refractive_index_at_589_nm_by_polarisation": {"at 31° from c": 1.86, "at 10° from a": 1.88, "at 22° from b": 1.94}, "birefringence_at_long_wavelengths": 0.065, "birefringence_at_589_nm": 0.074, "abbe_number": 11, "onset_of_direct_absorption_at_1_per_μm_eV": 2.83, "onset_above_band_gap_eV": 0.08, "onset_of_direct_absorption_at_10_per_μm_eV": 3.05, "direct_absorption_at_589_nm_per_μm": 0, "efficiency_of_an_ideal_solar_cell_0.5_μm_thick_by_direct_absorption_percent": 5.0}, "structure": {"cell": {"a": 4.799, "b": 5.157, "c": 8.349, "alpha": 105.43, "beta": 90.03, "gamma": 116.75}, "sites": [["Zn", "1a", 0, 0, 0], ["Cr", "2i", 0.2628, 0.4891, 0.7353], ["F", "2i", -0.0009, 0.2662, 0.8629], ["F", "2i", 0.0079, 0.7306, 0.4424], ["F", "2i", 0.0645, 0.7238, 0.7968], ["F", "2i", 0.4311, 0.2562, 0.7114], ["F", "2i", 0.4618, 0.2611, 0.0669], ["F", "2i", 0.5042, 0.7361, 0.6349]], "relaxed_in": "r²SCAN+U+rVV10 (U = 1 eV on Cr)", "starting_structure": "a calculated one from the Materials Project"}, "ground_state": {"method": "r²SCAN+U+rVV10", "program": "dft", "energy_above_hull_meV_per_atom": 0, "magnetic_order": "ferromagnetic", "kind_of_order_is_decided_in_this_method": false}, "notes_on_the_results": {"notes": ["Every transition is moved up by 1.95 eV, which makes the least direct gap 2.80 eV, as in HSE06. The band gap in HSE06 is 2.75 eV, and without phonons nothing is absorbed between the two.", "The transition across r²SCAN+U+rVV10's least direct gap, at Γ, is forbidden or nearly so: its Kane energy 2|p|²/m is under 0.01 eV. No transition at that point up to 3.0 eV higher has a mean Kane energy of 1 eV.", "The polarisations' onsets lie close together: their spread, from where one reaches 1 per μm to where all do, is 0.05 eV.", "Up to 10 eV, the mean ε₂, smoothed, has 7 peaks, of which the lowest in energy and the most prominent are 0.97 at 3.1 eV, 3.7 at 5.9 eV, 2.7 at 7.5 eV and 3.0 at 8.3 eV.", "Sunlight (AM1.5G) offers 3.5 mA/cm² above the band gap of 2.75 eV, of which a film 500 nm thick on a mirror, with no reflection at its front, absorbs 2.2. With only the radiative loss of a perfect absorber with that gap, a film's efficiency would be 5.0%. That is as uncertain as the absorption near the edge.", "The shift exceeds the gap that it corrects, so the strength of the absorption near the edge is uncertain. Where that absorption is strong, the index is uncertain too, even at long wavelengths. In a magnet one shift for all transitions is crude, and those within an ion's own shell, which colour many such crystals, are missing. Local fields would lower the index and the absorption most for light polarised perpendicular to its layers. In our tests on four layered semiconductors, that index less the one within the layers was 0.2 to 0.6 too high, so a large birefringence may be half the real one, and a small one many times too small or of the wrong sign.", "The remaining notes are on the crystal's structure and ground state.", "The magnetic order is undecided, since the lowest states are too close to rank with confidence."]}, "run_times": {"this_property": ["HSE06 single point with band energies (15 atoms, 60 k-points, bands at 9 k-points, spin-polarised): 68 s on 16 vCPUs (AMD EPYC).", "r²SCAN+U+rVV10 single point with independent-particle optics, 2 runs (15 atoms, 224 k-points, spin-polarised): 66 s (1 k-point for the optics, 30 empty bands) and 19 min (51 empty bands) on 16 vCPUs (AMD EPYC).", "Together these used 5.6 vCPU-hours."]}}